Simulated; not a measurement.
{"formula": "Zr10C9", "space_group": "C2/c", "property": "electric field gradients and quadrupole couplings", "method": {"name": "r²SCAN", "program": "dft", "known_error": "In our tests on 74 crystals, 83 quadrupole couplings of various elements lay typically 10% from the measured ones, and within 25% four times in five, though small ones can be far off."}, "notes": ["The gradients are for atoms at rest. Vzz is the tensor's principal value of largest size. A coupling is the size of eQVzz/h, for the isotope's tabulated quadrupole moment Q (Stone, IAEA, INDC(NDS)-0833, 2021). A site's number counts its element's sites in the structure's order."], "caution": "Some of these results are doubtful; see the notes after them.", "structure": {"cell": {"a": 16.32, "b": 6.682, "c": 11.053, "beta": 119.47}, "sites": [["Zr", "8f", 0.0521, 0.1344, 0.1447], ["Zr", "8f", 0.0526, 0.3842, 0.6485], ["Zr", "8f", 0.149, 0.3722, 0.4474], ["Zr", "8f", 0.156, 0.1229, 0.9563], ["Zr", "8f", 0.2477, 0.1245, 0.7497], ["C", "4e", 0, 0.3764, 0.25], ["C", "8f", 0.098, 0.3737, 0.0512], ["C", "8f", 0.0994, 0.1241, 0.5503], ["C", "8f", 0.1985, 0.1224, 0.35], ["C", "8f", 0.2012, 0.3736, 0.8524]], "relaxed_in": "r²SCAN", "starting_structure": "a calculated one from the Materials Project"}, "values": {"sites": {"Zr1": {"Vzz_1e21_V_per_m2": 8.22, "asymmetry": 0.05, "Vzz_axis": "towards a neighbouring C", "isotope": "91Zr", "quadrupole_coupling_size_MHz": 35.0, "highest_NQR_line_MHz": 10.5}, "Zr2": {"Vzz_1e21_V_per_m2": 7.89, "asymmetry": 0.14, "Vzz_axis": "towards a neighbouring C", "isotope": "91Zr", "quadrupole_coupling_size_MHz": 33.6, "highest_NQR_line_MHz": 10.0}, "Zr3": {"Vzz_1e21_V_per_m2": 0.48, "asymmetry": 0.69, "Vzz_axis": "towards a neighbouring C", "isotope": "91Zr", "quadrupole_coupling_size_MHz": 2.02, "highest_NQR_line_MHz": 0.563}, "Zr4": {"Vzz_1e21_V_per_m2": 7.79, "asymmetry": 0.06, "Vzz_axis": "towards a neighbouring C", "isotope": "91Zr", "quadrupole_coupling_size_MHz": 33.1, "highest_NQR_line_MHz": 9.93}, "Zr5": {"Vzz_1e21_V_per_m2": -0.45, "asymmetry": 0.68, "Vzz_axis": "at 36° to its shortest bond (to C)", "isotope": "91Zr", "quadrupole_coupling_size_MHz": 1.91, "highest_NQR_line_MHz": 0.533}, "C1": {"Vzz_1e21_V_per_m2": 0.45, "asymmetry": 0.34}, "C2": {"Vzz_1e21_V_per_m2": 0.48, "asymmetry": 0.88}, "C3": {"Vzz_1e21_V_per_m2": -0.3, "asymmetry": 0.91}, "C4": {"Vzz_1e21_V_per_m2": 0.48, "asymmetry": 0.67}, "C5": {"Vzz_1e21_V_per_m2": -0.46, "asymmetry": 0.81}}}, "ground_state": {"method": "r²SCAN", "program": "dft", "energy_above_hull_meV_per_atom": 0, "magnetic_order": "none"}, "notes_on_the_results": {"notes": ["At Zr3, a coarser mesh of k-points changes the gradient by 9%.", "At Zr5, a coarser mesh of k-points changes the gradient by 6%.", "At C1, C2, C3, C4 and C5, a coarser mesh of k-points may change the gradient by up to a quarter, or by 0.04 × 10²¹ V/m² where it is small.", "Where the asymmetry is near 1, Vzz's sign and axis say little."]}, "run_times": {"this_property": ["r²SCAN single point with electric field gradients, 2 runs (38 atoms): 24 s (108 k-points) and 36 s (192 k-points) on 16 vCPUs (AMD EPYC)."]}}